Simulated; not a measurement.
{"material": "amorphous SiO₂/largely crystalline HfO₂ with an oxide layer of 75% Li and 25% Pb", "family": "dipole layers between amorphous silica and largely crystalline hafnia", "design": {"dopant": "Li", "codopant": "Pb", "share": 25}, "added_cations_1e14_per_cm2": {"Li": 5.44, "Pb": 1.81}, "method": "Learned potentials made this structure. NEP89 quenched the two films, and PET-MAD relaxed them, and then, with every mass set to 25 u, melted the middle of the stack at 5000 K, held it at 3200 K for 4.5 ps, cooled it to 1400 K in 9 ps and then to 100 K, and relaxed it. r²SCAN at 500 eV (PAW, Γ point, dipole correction) then relaxed it for up to 12 steps, towards 0.12 eV/Å. Atoms tagged 0 stayed where the potentials put them, and those tagged 2 moved as one body. The undoped stacks' and crystalline oxides' values were calculated beforehand in the DFT code, with the same PAW files. A threshold shift is the vacuum step of a blank, which is the same stack with a layer of HfO₂, less this stack's.", "check_against_measurements": "This method missed its check: for six elements, differences between mean shifts were 0.32 V off, where 0.25 was allowed and predicting no change gives 0.44. That supports a large change's direction, and not its size. The other quantities are unchecked. No measured shift was compared for Li. No measured shift was compared for Pb.", "limits": "There is no silicon channel, gate metal or fixed charge, and the layer was put at the interface by hand. The potentials have no explicit long-range electrostatics. PET-MAD's energies favour large dipoles more than r²SCAN's do, so it probably exaggerates differences between layers. The slab's free faces can set its gap. The melt's height is fixed by an assumed volume for each oxide, which the added thickness mostly repeats.", "note": "This is one small glass. Its step scatters from glass to glass by 0.6 to 1.2 V, depending on the layer, so only the mean of many is a prediction. A state's shares are as the DFT code divides it among the atoms, and another division would give other shares.", "zero_of_the_shifts": "The blank only adds HfO₂ to HfO₂, which should shift nothing, yet its vacuum step lies 0.26 ± 0.05 V from that of the stack with no layer, for an unknown cause. So the zero of these shifts is unsure by about that much, and those from the blank were mostly more negative than the measured ones.", "threshold_shift_of_all_cells_V": {"mean": -0.996, "standard_error": 0.079, "cells": 126, "mean_from_the_stack_with_no_layer": -0.726}, "r2SCAN": {"vacuum_step_hafnia_less_silica_eV": -1.007, "slab_gap_eV": 4.099, "highest_filled_state_shares": {"O": 0.91, "Si": 0.03, "Hf": 0.01, "Pb": 0.04, "Li": 0.02}, "lowest_empty_state_shares": {"O": 0.4, "Si": 0.01, "Hf": 0.54, "Pb": 0.05, "Li": 0.0}, "threshold_shift_V": -0.513, "largest_force_left_eV_per_angstrom": 0.095, "dopants": {"Li": {"effective_coordination_number": 2.39, "oxygen_bond_angstrom": 1.906, "share_of_its_oxygens_on_Si": 0.75, "share_of_its_oxygens_on_Hf": 0.25}, "Pb": {"effective_coordination_number": 3.92, "oxygen_bond_angstrom": 2.416, "share_of_its_oxygens_on_Si": 0.62, "share_of_its_oxygens_on_Hf": 0.62}}, "Si_O_Si_bridges": 41, "oxygens_on_one_Si": 14, "O_O_bonds": 0}, "structure_from_the_learned_potentials": {"cell_angstrom": [10.5, 10.5, 28.0], "elements": "O Si O Si O O O Si O O Si Si O O Si Si O Si O Si O O O O O O Si O O Si Si O Si O O O O O O O O O Si O Si Si Si Si O O O O O O O O Si Si O O O O Si Si O O Si O O O O Si O O Hf O Hf O O O O O O O Hf Hf O Hf O O O O O O O O O O O Hf O Hf O O O Hf Hf O Hf O Hf O O O O Hf O O O O O Hf Hf Hf O Hf O Hf O O O O O Hf Hf O Hf Hf Hf O Hf O Hf O Pb Li O O Li Li Li Li O O Pb O Li", "tags": "1001101011100111000101100011100111001000000110010111100010001011001111101211211111111112221221112222222121112221222121212221111122212112222111221111111111111", "positions_angstrom": [[6.028, 1.122, 12.357], [8.084, 5.656, 6.582], [2.458, 1.23, 7.779], [0.669, 1.584, 11.968], [4.262, 6.087, 9.872], [4.621, 7.228, 5.487], [2.498, 3.15, 9.803], [8.967, 0.831, 7.167], [4.332, 3.409, 15.333], [5.455, 8.236, 10.373], [2.932, 3.452, 11.334], [7.81, 8.662, 6.784], [7.625, 8.585, 8.417], [8.45, 7.178, 10.423], [2.336, 6.532, 12.07], [6.509, 9.118, 9.54], [8.011, 5.58, 8.211], [2.859, 3.557, 5.749], [8.404, 7.239, 6.255], [6.404, 6.66, 15.847], [5.014, 1.647, 7.225], [8.666, 8.173, 12.814], [9.795, 2.481, 11.752], [6.356, 9.006, 6.152], [0.539, 3.223, 7.947], [4.599, 8.04, 7.951], [5.923, 2.334, 11.357], [9.082, 4.651, 10.373], [3.853, 7.16, 12.222], [5.016, 5.669, 5.902], [3.93, 6.607, 8.377], [7.449, 9.624, 10.766], [1.231, 7.392, 9.214], [2.528, 4.926, 11.839], [9.648, 1.973, 6.218], [4.716, 5.544, 7.479], [0.954, 0.824, 10.534], [10.43, 6.488, 8.935], [6.643, 5.344, 5.817], [5.637, 10.237, 8.741], [2.336, 6.854, 8.135], [2.965, 3.714, 7.361], [6.07, 1.26, 8.372], [7.245, 3.302, 11.56], [5.036, 6.868, 11.122], [10.417, 3.417, 6.428], [4.815, 8.59, 6.421], [8.604, 8.571, 11.294], [9.85, 0.458, 8.461], [9.893, 9.431, 10.856], [1.633, 2.681, 15.364], [2.035, 2.438, 12.223], [1.647, 7.165, 10.752], [3.967, 4.629, 5.154], [7.546, 1.38, 7.725], [0.984, 8.976, 9.026], [3.236, 2.205, 15.417], [3.644, 0.997, 6.636], [3.87, 9.921, 6.206], [9.304, 4.615, 6.198], [4.531, 3.202, 11.542], [1.226, 3.705, 5.446], [8.998, 5.998, 9.479], [8.821, 3.798, 11.746], [8.76, 9.914, 6.379], [3.258, 1.998, 5.39], [0.149, 10.204, 9.666], [6.229, 6.009, 11.658], [5.961, 2.151, 9.713], [8.971, 4.692, 13.056], [0.449, 0.72, 13.311], [2.073, 2.758, 8.313], [7.072, 7.499, 17.128], [3.193, 9.114, 21.024], [10.132, 1.264, 18.769], [8.413, 7.78, 19.182], [1.441, 8.0, 21.309], [10.175, 7.685, 17.266], [8.577, 10.438, 18.741], [8.614, 1.437, 14.755], [1.358, 5.151, 18.997], [3.079, 4.76, 17.194], [3.582, 0.853, 14.714], [4.908, 2.44, 19.158], [3.235, 0.911, 18.759], [3.101, 6.206, 18.712], [3.216, 9.893, 17.235], [10.192, 0.087, 22.412], [8.44, 4.184, 22.838], [4.939, 4.184, 22.845], [1.533, 6.865, 13.414], [8.443, 1.379, 22.787], [1.444, 9.438, 22.836], [4.931, 7.709, 18.933], [7.458, 6.308, 14.741], [2.774, 7.369, 17.02], [10.191, 9.114, 21.023], [8.44, 9.436, 22.838], [4.941, 6.627, 22.788], [3.193, 5.334, 22.414], [10.188, 1.337, 20.827], [3.193, 0.084, 22.415], [1.438, 6.628, 22.781], [8.432, 2.373, 19.236], [1.437, 1.38, 22.784], [10.447, 1.154, 15.226], [10.098, 6.162, 18.642], [10.328, 10.039, 16.483], [6.692, 0.085, 22.414], [3.194, 3.864, 21.023], [8.44, 2.749, 21.312], [5.044, 10.432, 18.867], [6.687, 3.865, 21.024], [3.193, 1.338, 20.832], [4.942, 9.435, 22.841], [1.319, 3.681, 17.408], [6.686, 6.588, 20.832], [3.278, 2.134, 17.157], [6.689, 9.116, 21.022], [1.428, 2.487, 19.133], [10.191, 6.587, 20.828], [8.44, 8.0, 21.312], [6.69, 5.333, 22.416], [1.416, 8.859, 17.528], [4.935, 5.12, 18.947], [8.548, 8.935, 17.492], [6.757, 10.061, 16.978], [4.995, 8.977, 17.359], [1.444, 4.186, 22.838], [3.193, 6.588, 20.83], [4.945, 1.378, 22.79], [6.482, 2.364, 17.097], [8.443, 6.626, 22.782], [4.913, 3.643, 17.375], [6.686, 6.19, 18.781], [10.192, 3.862, 21.023], [4.941, 7.997, 21.313], [1.443, 2.749, 21.311], [10.192, 5.334, 22.411], [8.352, 5.203, 18.711], [6.746, 1.189, 18.677], [10.302, 2.234, 17.034], [4.94, 2.747, 21.315], [6.69, 1.339, 20.83], [3.208, 6.103, 15.074], [7.669, 6.413, 12.872], [6.062, 5.305, 16.718], [1.507, 7.74, 19.196], [4.509, 0.557, 13.24], [10.304, 7.583, 13.43], [7.863, 0.903, 12.996], [7.034, 1.185, 15.744], [5.119, 7.63, 15.616], [1.318, 10.451, 18.805], [8.57, 4.32, 15.298], [10.454, 5.007, 16.883], [6.418, 4.724, 10.36]]}, "structure_after_r2SCAN": {"cell_angstrom": [10.5, 10.5, 28.0], "elements": "O Si O Si O O O Si O O Si Si O O Si Si O Si O Si O O O O O O Si O O Si Si O Si O O O O O O O O O Si O Si Si Si Si O O O O O O O O Si Si O O O O Si Si O O Si O O O O Si O O Hf O Hf O O O O O O O Hf Hf O Hf O O O O O O O O O O O Hf O Hf O O O Hf Hf O Hf O Hf O O O O Hf O O O O O Hf Hf Hf O Hf O Hf O O O O O Hf Hf O Hf Hf Hf O Hf O Hf O Pb Li O O Li Li Li Li O O Pb O Li", "tags": "1001101011100111000101100011100111001000000110010111100010001011001111101211211111111112221221112222222121112221222121212221111122212112222111221111111111111", "positions_angstrom": [[5.778, 0.988, 12.213], [8.084, 5.656, 6.582], [2.458, 1.23, 7.779], [0.665, 1.56, 11.902], [4.246, 6.08, 9.862], [4.621, 7.228, 5.487], [2.492, 3.143, 9.799], [8.967, 0.831, 7.167], [3.93, 3.004, 15.034], [5.465, 8.221, 10.378], [2.92, 3.438, 11.331], [7.81, 8.662, 6.784], [7.625, 8.585, 8.417], [8.446, 7.161, 10.423], [2.298, 6.528, 12.026], [6.51, 9.114, 9.546], [8.011, 5.58, 8.211], [2.859, 3.557, 5.749], [8.404, 7.239, 6.255], [6.007, 6.306, 15.582], [5.014, 1.647, 7.225], [8.632, 8.136, 12.816], [9.865, 2.532, 11.661], [6.356, 9.006, 6.152], [0.539, 3.223, 7.947], [4.599, 8.04, 7.951], [5.861, 2.293, 11.34], [8.985, 4.623, 10.348], [3.808, 7.157, 12.189], [5.016, 5.669, 5.902], [3.93, 6.607, 8.377], [7.445, 9.608, 10.8], [1.228, 7.396, 9.195], [2.496, 4.915, 11.802], [9.648, 1.973, 6.218], [4.716, 5.544, 7.479], [0.982, 0.825, 10.466], [10.43, 6.488, 8.935], [6.643, 5.344, 5.817], [5.637, 10.237, 8.741], [2.336, 6.854, 8.135], [2.965, 3.714, 7.361], [6.07, 1.26, 8.372], [7.23, 3.182, 11.623], [5.006, 6.852, 11.115], [10.417, 3.417, 6.428], [4.815, 8.59, 6.421], [8.624, 8.539, 11.293], [9.85, 0.458, 8.461], [9.88, 9.424, 10.83], [1.233, 2.329, 15.112], [2.047, 2.391, 12.214], [1.632, 7.181, 10.726], [3.967, 4.629, 5.154], [7.546, 1.38, 7.725], [0.984, 8.976, 9.026], [2.821, 1.809, 15.106], [3.644, 0.997, 6.636], [3.87, 9.921, 6.206], [9.304, 4.615, 6.198], [4.528, 3.25, 11.511], [1.226, 3.705, 5.446], [8.993, 5.982, 9.474], [8.796, 3.751, 11.724], [8.76, 9.914, 6.379], [3.258, 1.998, 5.39], [0.15, 10.2, 9.653], [6.184, 5.964, 11.639], [5.958, 2.18, 9.69], [8.954, 4.679, 13.014], [0.324, 0.57, 13.107], [2.073, 2.758, 8.313], [6.54, 7.144, 16.924], [2.752, 8.656, 20.705], [9.708, 0.815, 18.451], [8.025, 7.34, 18.864], [1.0, 7.542, 20.99], [9.746, 7.257, 16.925], [8.163, 9.985, 18.427], [8.248, 0.968, 14.402], [0.898, 4.72, 18.678], [2.653, 4.309, 16.929], [3.176, 0.465, 14.395], [4.475, 1.988, 18.837], [2.811, 0.472, 18.437], [2.668, 5.759, 18.416], [2.79, 9.467, 16.936], [9.751, -0.371, 22.093], [7.999, 3.727, 22.519], [4.498, 3.726, 22.526], [1.429, 6.782, 13.342], [8.002, 0.921, 22.468], [1.002, 8.981, 22.517], [4.469, 7.263, 18.668], [7.229, 6.082, 14.621], [2.407, 6.945, 16.746], [9.75, 8.657, 20.704], [7.999, 8.979, 22.519], [4.5, 6.169, 22.469], [2.752, 4.876, 22.095], [9.747, 0.879, 20.508], [2.752, -0.374, 22.096], [0.997, 6.171, 22.462], [8.002, 1.918, 18.915], [0.996, 0.922, 22.465], [10.049, 0.755, 14.952], [9.651, 5.758, 18.327], [9.922, 9.622, 16.19], [6.25, -0.373, 22.095], [2.753, 3.407, 20.704], [7.999, 2.291, 20.993], [4.62, 9.985, 18.564], [6.246, 3.408, 20.706], [2.752, 0.88, 20.513], [4.501, 8.978, 22.522], [0.882, 3.26, 17.107], [6.245, 6.13, 20.513], [2.888, 1.695, 16.838], [6.248, 8.658, 20.703], [0.996, 2.043, 18.812], [9.75, 6.129, 20.509], [7.999, 7.542, 20.993], [6.249, 4.876, 22.097], [0.999, 8.428, 17.22], [4.521, 4.662, 18.637], [8.117, 8.507, 17.167], [6.329, 9.664, 16.671], [4.568, 8.543, 17.081], [1.003, 3.729, 22.519], [2.752, 6.13, 20.511], [4.504, 0.92, 22.471], [6.078, 1.947, 16.778], [8.002, 6.168, 22.463], [4.507, 3.201, 17.06], [6.233, 5.751, 18.486], [9.751, 3.405, 20.704], [4.5, 7.54, 20.994], [1.002, 2.291, 20.992], [9.751, 4.877, 22.092], [7.906, 4.782, 18.341], [6.326, 0.743, 18.338], [9.858, 1.827, 16.729], [4.499, 2.29, 20.996], [6.249, 0.882, 20.511], [2.925, 5.64, 14.846], [7.605, 6.329, 12.818], [5.615, 4.92, 16.369], [1.05, 7.292, 18.876], [4.185, 0.327, 12.934], [10.119, 7.173, 13.443], [7.501, 0.334, 12.706], [6.616, 0.809, 15.37], [4.726, 7.249, 15.277], [0.888, 10.003, 18.501], [8.218, 3.997, 15.127], [10.014, 4.598, 16.554], [6.37, 4.656, 10.374]]}, "run_times": ["melt and quench of 2 cells with the learned potential PET-MAD, 64 runs (157 atoms): 3,296 to 5,521 s each on 4 vCPUs (AMD EPYC, Intel Xeon).", "r²SCAN relaxation, 126 runs (157 atoms): 100 to 691 s each on 16 vCPUs (AMD EPYC, Intel Xeon).", "HSE06 single point, 4 runs (157 atoms): 333 to 671 s each on 16 vCPUs (AMD EPYC, Intel Xeon)."]}